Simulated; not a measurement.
{"formula": "CaPd(PO4)2", "space_group": "P-3", "property": "orbital make-up of the electronic states", "method": {"name": "r²SCAN, with Löwdin's projections of the states", "program": "our DFT code", "known_error": "In our tests on 61 crystals, our DFT code and VASP agreed within 0.05 eV on a centre and 1 point on a share nine times in ten, but another choice of orbitals often changes a share by 10 to 60% of itself, and typically moves a centre by 0.1 eV, or by 0.3 for an early metal's d and 0.7 for a metal's p."}, "notes": ["Our DFT code projects the states on free atoms' orbitals, made orthogonal by Löwdin's method, and our own script averages over energy, so counts and shares are approximate.", "A shell's centre is the mean energy of the middle 80% of its filled states, over all its element's atoms, and its marks are the means around their 10% and 90% points. Its count includes its share of the bonds, so a formally empty shell has one too.", "What a shell has below the lowest energy that is counted, as in the 2s bands of N, O and F, is left out, so its count can be short.", "Energies are from the valence-band top, and states are counted down to −12 eV. A shell may have gaps between its marks, so its centre is a mean and needn't be a level. Weight in a distant band can pull a mark far out, and the centre too.", "The shares of the highest filled and the lowest empty state are means over any states that are degenerate with them. Those within 0.3 eV can differ, since a flatter band nearby can outweigh that state.", "The rest of the states lies in shells that aren't named, such as most elements' outer s, or in no orbital, as between the atoms. Most metals' empty p shells aren't projected on, so their neighbours' counts and shares take in part of that weight.", "The empty d shell of Ca is projected on for the shares, and not for the counts.", "The d shell of Ca is wide enough to take in part of the neighbours' states, so its weight in the filled states can be too high.", "The remaining notes are on the crystal's structure and ground state.", "In our tests on compounds of Rh, Ir, Pd, Pt or Au with oxygen or a halogen, the gap in r²SCAN was typically 30 to 50% narrower than HSE06's, which may itself be too wide."], "values": {"filled_shells": {"Pd 4d": {"electrons_per_atom": 7.9, "centre_eV": -3.65, "lower_mark_eV": -7.4, "upper_mark_eV": -0.7}, "P 3p": {"electrons_per_atom": 1.1, "centre_eV": -5.09, "lower_mark_eV": -7.2, "upper_mark_eV": -2.3}, "O 2p": {"electrons_per_atom": 5.0, "centre_eV": -2.97, "lower_mark_eV": -6.8, "upper_mark_eV": -0.5}}, "shares_within_0.3_eV_of_the_valence_band_top_percent": {"O 2p": 86, "Pd 4d": 11, "Ca 3d": 1, "the rest": 2}, "shares_within_0.3_eV_of_the_conduction_band_bottom_percent": {"O 2p": 45, "Pd 4d": 44, "P 3p": 1, "the rest": 9}, "shares_of_the_highest_filled_state_percent": {"O 2p": 88, "Pd 4d": 10, "the rest": 2}, "shares_of_the_lowest_empty_state_percent": {"Pd 4d": 44, "O 2p": 43, "P 3p": 2, "the rest": 10}}, "structure": {"cell": {"a": 4.72, "c": 7.123}, "sites": [["Ca", "1a", 0, 0, 0], ["Pd", "1b", 0, 0, 0.5], ["P", "2d", "1/3", "2/3", 0.2569], ["O", "2d", "1/3", "2/3", 0.045], ["O", "6g", 0.0369, 0.3376, 0.3212]], "relaxed_in": "r²SCAN", "starting_structure": "a calculated one from the Alexandria database"}, "ground_state": {"method": "r²SCAN", "program": "our DFT code", "energy_above_hull_meV_per_atom": 61, "magnetic_order": "none"}, "run_times": {"this_property": ["Our DFT code, r²SCAN single point with density of states, 2 runs (12 atoms, 144 k-points, 1,568-point k-mesh for the density of states): 11 s each on 16 vCPUs (AMD EPYC).", "Of these, the runs added for the analysis of the shells (methods run: r²SCAN) used 2.9 vCPU-minutes.", "Of these, the runs added for the analysis of the band edges (methods run: r²SCAN) used 2.9 vCPU-minutes.", "A calculation may also rest on runs that weren't added for it."]}}